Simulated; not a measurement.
{"formula": "SrPt3Ag2", "space_group": "P6/mmm", "property": "orbital make-up of the electronic states", "method": {"name": "r²SCAN, with Löwdin's projections of the states", "program": "our DFT code", "known_error": "In our tests on 61 crystals, our DFT code and VASP agreed within 0.05 eV on a centre and 1 point on a share nine times in ten, but another choice of orbitals often changes a share by 10 to 60% of itself, and typically moves a centre by 0.1 eV, or by 0.3 for an early metal's d and 0.7 for a metal's p."}, "notes": ["Our DFT code projects the states on free atoms' orbitals, made orthogonal by Löwdin's method, and our own script averages over energy, so counts and shares are approximate.", "A shell's centre is the mean energy of the middle 80% of its filled states, over all its element's atoms, and its marks are the means around their 10% and 90% points. Its count includes its share of the bonds, so a formally empty shell has one too.", "Energies are from the Fermi level, and states are counted down to −12 eV. A shell may have gaps between its marks, so its centre is a mean and needn't be a level. Weight in a distant band can pull a mark far out, and the centre too.", "Densities of states are of both spins, and are converged to about 5%, except beside narrow peaks and in dips. Those at the Fermi level are averaged over about 0.1 eV, so beside a steep edge they take in its tail.", "The rest of the states lies in shells that aren't named, such as most elements' outer s, or in no orbital, as between the atoms. Most metals' empty p shells aren't projected on, so their neighbours' counts and shares take in part of that weight.", "The empty d shell of Sr is projected on for the shares, and not for the counts.", "The d shell of Sr is wide enough to take in part of the neighbours' states, so its weight at the Fermi level can be too high.", "These states are calculated without spin–orbit coupling, which would split Pt 5d."], "values": {"filled_shells": {"Pt 5d": {"electrons_per_atom": 9.2, "centre_eV": -2.65, "lower_mark_eV": -5.2, "upper_mark_eV": -0.9}, "Ag 4d": {"electrons_per_atom": 9.8, "centre_eV": -4.83, "lower_mark_eV": -5.9, "upper_mark_eV": -2.7}}, "states_at_the_fermi_level_per_eV_per_atom": 0.31, "mean_states_per_eV_per_atom_in_ranges_from_the_fermi_level": {"−1.5 to 0 eV": 0.92, "−0.3 to 0 eV": 0.33, "0 to 0.3 eV": 0.31, "0 to 1.5 eV": 0.33}, "shares_at_the_fermi_level_percent": {"Pt 5d": 60, "Sr 4d": 5, "Ag 4d": 5, "the rest": 30}, "states_at_the_fermi_level_per_eV_per_atom_of_its_element": {"Sr 4d": 0.097, "Pt 5d": 0.37, "Ag 4d": 0.047}}, "structure": {"cell": {"a": 5.471, "c": 4.516}, "sites": [["Sr", "1a", 0, 0, 0], ["Pt", "3g", 0.5, 0, 0.5], ["Ag", "2c", "1/3", "2/3", 0]], "relaxed_in": "r²SCAN", "starting_structure": "a calculated one from the Open Quantum Materials Database"}, "ground_state": {"method": "r²SCAN", "program": "our DFT code", "energy_above_hull_meV_per_atom": 54, "magnetic_order": "none"}, "notes_on_the_results": {"notes": ["Within 1.5 eV of the Fermi level the density of states, per eV and atom and averaged over about 0.1 eV, is highest (1.37) at −1.15 eV. Within 1.5 eV of the Fermi level it is lowest (0.31) at the Fermi level."]}, "run_times": {"this_property": ["Our DFT code, r²SCAN single point with density of states, 2 runs (6 atoms, 8×8×8 k-mesh, 2,940-point k-mesh for the density of states): 29 to 31 s each on 4 vCPUs (AMD EPYC).", "Of these, the runs added for the analysis of the shells (methods run: r²SCAN) used 2.1 vCPU-minutes.", "Of these, the runs added for the analysis of the Fermi level (methods run: r²SCAN) used 1.9 vCPU-minutes.", "A calculation may also rest on runs that weren't added for it."]}}